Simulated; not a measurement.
{"formula": "Sr2MgSbAs", "space_group": "Cmc2_1", "property": "electronic permittivity and Born charges", "method": {"name": "HSE06 perturbation theory, with the ions held, on the structure from r²SCAN+rVV10", "program": "dft", "known_error": "In our tests of HSE06 on 19 crystals without moments, the electronic permittivity was typically 2% from the measured one, and at worst 35% too low."}, "notes": ["The indices and the reflectance, at normal incidence, hold well below the gap and above the vibrations, and the polarisability is by Clausius and Mossotti's relation. A single permittivity is a mean over directions, and the single index and the reflectance follow from the mean electronic permittivity. The principal indices are listed lowest first, and the birefringence is their spread.", "Tensors have x along a and y in the plane of a and b, and a Born tensor is that of the atom at its site's listed position, with a row for each direction of the field. An element's sites are numbered in the structure's order.", "The structure's stability wasn't tested in HSE06.", "The values leave out spin–orbit coupling.", "The remaining notes are on the crystal's structure and ground state.", "The gap in r²SCAN+rVV10 is typically 20 to 30% too narrow, by our tests."], "caution": "Some of these results are doubtful; see the notes after them.", "structure": {"cell": {"a": 4.555, "b": 17.025, "c": 8.041}, "sites": [["Sr", "4a", 0, 0.0393, 0], ["Sr", "4a", 0, 0.2129, 0.3603], ["Mg", "4a", 0, 0.403, 0.1572], ["Sb", "4a", 0, 0.4332, 0.7966], ["As", "4a", 0, 0.1697, 0.7377]], "relaxed_in": "r²SCAN+rVV10", "starting_structure": "a calculated one from the Open Quantum Materials Database"}, "values": {"electronic_permittivity": 7.94, "refractive_index": 2.82, "principal_refractive_indices": [2.789, 2.831, 2.834], "birefringence": 0.044, "reflectance_below_the_gap": 0.227, "electronic_polarisability_Å3_per_formula_unit": 26.0, "electronic_permittivity_tensor": [[8.03, 0, 0], [0, 7.78, 0], [0, 0, 8.01]], "born_charges_e": [{"site": "Sr1", "mean": 2.01, "tensor": [[2.16, 0, 0], [0, 1.43, -0.1], [0, -0.08, 2.45]]}, {"site": "Sr2", "mean": 2.34, "tensor": [[2.26, 0, 0], [0, 2.96, -0.48], [0, -0.41, 1.8]]}, {"site": "Mg", "mean": 1.72, "tensor": [[1.99, 0, 0], [0, 1.42, -0.05], [0, 0.19, 1.75]]}, {"site": "Sb", "mean": -2.97, "tensor": [[-2.99, 0, 0], [0, -2.7, 0.46], [0, 0.1, -3.21]]}, {"site": "As", "mean": -3.11, "tensor": [[-3.43, 0, 0], [0, -3.11, -0.24], [0, -0.03, -2.78]]}]}, "ground_state": {"method": "r²SCAN+rVV10", "program": "dft", "energy_above_hull_meV_per_atom": 5, "magnetic_order": "none"}, "notes_on_the_results": {"notes": ["Those differ slightly, which adds to the error of any difference between the runs, and can by itself fail a check.", "The field's first k-mesh was too coarse, so HSE06's response is from a finer one.", "Where the gap without exact exchange is narrow or closed, as it is here, HSE06's electronic permittivity can be far off."]}, "run_times": {"this_property": ["HSE06 single point (10 atoms, 24 k-points): 46 s on 16 vCPUs (Intel Xeon).", "HSE06 DFPT permittivity and Born charges with their ground state (10 atoms, 24 k-points): 12 min on 32 vCPUs (AMD EPYC).", "r²SCAN DFPT permittivity and Born charges with their ground state (10 atoms, 24 k-points): 2.9 min on 4 vCPUs (AMD EPYC).", "r²SCAN DFPT permittivity and Born charges with their ground state (10 atoms, 80 k-points, further k-points of its own for the field's response): 62 s on 16 vCPUs (AMD EPYC).", "HSE06 DFPT permittivity and Born charges with their ground state (10 atoms, 144 k-points, further k-points of its own for the field's response): 4.9 min on 32 vCPUs (AMD EPYC).", "Together these used 9.8 vCPU-hours."]}}